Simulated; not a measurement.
{"formula": "C14H13IN2O5", "space_group": "Cc", "property": "Bader charges", "method": {"name": "r²SCAN+rVV10, with Bader's analysis of the density", "program": "our DFT code", "known_error": "In our tests on over 100 crystals, our DFT code's and VASP's mean charges of an element differed by 0.01 e in the median, and by about 0.3 e at most, in perchlorates, where our DFT code's match a calculation with all the electrons."}, "notes": ["Sites are numbered by element in the order of the structure's list, and are given only where an element's atoms differ by 0.05 e or more.", "A Bader charge is not an oxidation state: in a salt it's usually smaller, and in an alloy it also counts how the atoms share the space.", "Our own script averages the atoms' charges, and gives any maximum of the density on a bond between two like atoms of a non-metal or metalloid to those atoms.", "The values leave out spin–orbit coupling.", "The remaining notes are on the crystal's structure and ground state.", "In a crystal of molecules, the gap in r²SCAN+rVV10 was typically 35 to 45% narrower than by G₀W₀ in our tests."], "structure": {"cell": {"a": 22.626, "b": 9.574, "c": 6.869, "beta": 107.86}, "sites": [["C", "4a", 0, 0.0538, 0], ["C", "4a", 0.0191, 0.174, 0.5138], ["C", "4a", 0.1332, 0.1444, 0.5563], ["C", "4a", 0.1424, 0.2233, 0.3981], ["C", "4a", 0.1674, 0.3604, 0.0767], ["C", "4a", 0.1817, 0.098, 0.7212], ["C", "4a", 0.2032, 0.2508, 0.402], ["C", "4a", 0.242, 0.1306, 0.7249], ["C", "4a", 0.253, 0.2048, 0.5663], ["C", "4a", 0.3131, 0.4424, 0.0226], ["C", "4a", 0.392, 0.1489, 0.3706], ["C", "4a", 0.4063, 0.3807, 0.964], ["C", "4a", 0.4707, 0.4214, 0.9874], ["C", "4a", 0.4771, 0.3004, 0.4836], ["H", "4a", 0.1028, 0.253, 0.2704], ["H", "4a", 0.1398, 0.4412, 0.1203], ["H", "4a", 0.1376, 0.2719, 0.0096], ["H", "4a", 0.1724, 0.038, 0.8419], ["H", "4a", 0.1884, 0.4025, -0.0338], ["H", "4a", 0.2811, 0.0981, 0.8529], ["H", "4a", 0.3001, 0.2276, 0.5692], ["H", "4a", 0.287, 0.4046, 0.8713], ["H", "4a", 0.2927, 0.4623, 0.5584], ["H", "4a", 0.3143, 0.3625, 0.1363], ["H", "4a", 0.3427, 0.1596, 0.2915], ["H", "4a", 0.4, 0.1076, 0.5245], ["H", "4a", 0.4139, 0.0818, 0.2846], ["O", "4a", 0.0109, 0.298, 0.0535], ["O", "4a", 0.2179, 0.3176, 0.249], ["O", "4a", 0.3752, 0.4794, 0.0293], ["O", "4a", 0.3842, 0.2683, 0.8975], ["O", "4a", 0.417, 0.2883, 0.3826], ["N", "4a", 0.0607, 0.0398, 0.0279], ["N", "4a", 0.0715, 0.0984, 0.5373], ["I", "4a", 0.0198, 0.3879, 0.548]], "relaxed_in": "r²SCAN+rVV10", "starting_structure": "a measured one from the Crystallography Open Database"}, "values": {"mean_charges_e": {"C": 0.44, "H": 0.07, "O": -1.18, "N": -0.77, "I": 0.32}, "charges_of_unlike_sites_e": {"C1": 0.54, "C2": 0.24, "C3": 0.3, "C4": -0.01, "C5": 0.44, "C6": 0.0, "C7": 0.52, "C8": -0.02, "C9": -0.03, "C10": 0.43, "C11": 0.42, "C12": 1.68, "C13": 0.03, "C14": 1.68, "H1": 0.14, "H2": 0.04, "H3": 0.07, "H4": 0.09, "H5": 0.04, "H6": 0.07, "H7": 0.08, "H8": 0.06, "H9": 0.05, "H10": 0.07, "H11": 0.06, "H12": 0.06, "H13": 0.07, "O1": -1.23, "O2": -1.16, "O3": -1.14, "O4": -1.23, "O5": -1.14, "N1": -0.66, "N2": -0.88}, "mean_basin_volumes_Å3": {"C": 9.1, "H": 6.4, "O": 14.9, "N": 11.8, "I": 39.8}}, "ground_state": {"method": "r²SCAN+rVV10", "program": "our DFT code", "energy_above_hull_meV_per_atom": 311, "magnetic_order": "none"}, "notes_on_the_results": {"notes": ["The remaining notes are on the crystal's structure and ground state.", "Its volume ends 8% smaller than in the measured structure from which it began. The calculation leaves out thermal and zero-point expansion."]}, "run_times": {"this_property": ["Our DFT code, r²SCAN+rVV10 single point with Bader charges (70 atoms, 64 k-points): 59 s on 16 vCPUs (Intel Xeon)."]}}